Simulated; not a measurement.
{"formula": "DyFeGe2O7", "space_group": "C2/m", "property": "orbital make-up of the electronic states", "method": {"name": "r²SCAN+U (U = 2.5 eV on Fe), with Löwdin's projections of the states", "program": "our DFT code", "known_error": "In our tests on eleven compounds of Cr to Ni, VASP's U, which acts on other orbitals than our DFT code's, gave the d states 1 to 9 points more of the valence edge, in one made the lowest empty state another band's, and moved the d states' centre up by up to 0.4 eV and the anion's p down by up to 0.6 in the five where those were compared, while another choice of orbitals often changes a share by 10 to 60% of itself."}, "notes": ["Our DFT code projects the states on free atoms' orbitals, made orthogonal by Löwdin's method, and our own script averages over energy, so counts and shares are approximate.", "A shell's centre is the mean energy of the middle 80% of its filled states, over all its element's atoms, and its marks are the means around their 10% and 90% points. Its count includes its share of the bonds, so a formally empty shell has one too.", "What a shell has below the lowest energy that is counted, as in the 2s bands of N, O and F, is left out, so its count can be short.", "Energies are from the valence-band top, and states are counted down to −12 eV, or −17 for Ge 4s. A shell may have gaps between its marks, so its centre is a mean and needn't be a level. Weight in a distant band can pull a mark far out, and the centre too.", "The U lowers the filled states of the shell that it acts on and raises the empty ones, so these figures depend on its size.", "The shares of the highest filled and the lowest empty state are means over any states that are degenerate with them. Those within 0.3 eV can differ, since a flatter band nearby can outweigh that state.", "The rest of the states lies in shells that aren't named, such as most elements' outer s, or in no orbital, as between the atoms. Most metals' empty p shells aren't projected on, so their neighbours' counts and shares take in part of that weight.", "The d shell of Dy is wide enough to take in part of the neighbours' states, so its weight in the filled states can be too high.", "The remaining notes are on the crystal's structure and ground state.", "Dy is calculated as trivalent, with its 4f electrons held in the core, so their moment and levels are left out. Its PAW file is pslibrary's, regenerated with an added f projector that was set by agreement with VASP.", "In our tests on oxides, the gap in r²SCAN with a U missed measured ones by 0.5 eV on average, and was about as often too wide as too narrow.", "r²SCAN+U can choose the wrong magnetic order, or give one to a crystal that really has none."], "structure": {"cell": {"a": 10.765, "b": 8.5, "c": 6.708, "beta": 117.71}, "sites": [["Dy", "4g", 0, 0.2116, 0], ["Fe", "4h", 0, 0.3028, 0.5], ["Ge", "4i", 0.2212, 0, 0.5154], ["Ge", "4i", 0.3002, 0, 0.0705], ["O", "4i", 0.1301, 0, 0.0309], ["O", "4i", 0.3166, 0, 0.8142], ["O", "4i", 0.3686, 0, 0.4656], ["O", "8j", 0.1124, 0.1651, 0.4024], ["O", "8j", 0.1128, 0.3213, 0.8298]], "relaxed_in": "r²SCAN+U (U = 2.5 eV on Fe)", "starting_structure": "a calculated one from the Materials Project"}, "values": {"filled_shells": {"Dy 5d": {"electrons_per_atom": 1.1, "centre_eV": -2.95, "lower_mark_eV": -5.5, "upper_mark_eV": -1.2}, "Fe 3d": {"electrons_per_atom": 5.6, "centre_eV": -5.41, "lower_mark_eV": -6.8, "upper_mark_eV": -1.6}, "Ge 4s": {"electrons_per_atom": 0.5, "centre_eV": -7.17, "lower_mark_eV": -8.2, "upper_mark_eV": -4.6}, "Ge 4p": {"electrons_per_atom": 0.9, "centre_eV": -4.13, "lower_mark_eV": -6.0, "upper_mark_eV": -2.3}, "O 2p": {"electrons_per_atom": 5.0, "centre_eV": -2.45, "lower_mark_eV": -5.7, "upper_mark_eV": -0.6}}, "shares_within_0.3_eV_of_the_valence_band_top_percent": {"O 2p": 82, "Fe 3d": 13, "Dy 5d": 1, "Ge 4p": 1, "the rest": 3}, "shares_within_0.3_eV_of_the_conduction_band_bottom_percent": {"Fe 3d": 90, "O 2p": 7, "Ge 4s": 1, "Ge 4p": 1, "the rest": 1}, "shares_of_the_highest_filled_state_percent": {"O 2p": 80, "Fe 3d": 15, "Dy 5d": 1, "Ge 4p": 1, "the rest": 3}, "shares_of_the_lowest_empty_state_percent": {"Fe 3d": 90, "O 2p": 6, "Ge 4s": 1, "Ge 4p": 1, "Dy 5d": 1, "the rest": 1}}, "ground_state": {"method": "r²SCAN+U", "program": "our DFT code", "energy_above_hull_meV_per_atom": 25, "magnetic_order_without_4f_moments": "antiferromagnetic"}, "notes_on_the_results": {"notes": ["The remaining notes are on the crystal's structure and ground state.", "The crystal's relaxation began in space group P2_1/m with 44 atoms in the primitive cell, and ended within 0.03 Å of the higher symmetry of space group C2/m."]}, "run_times": {"this_property": ["Our DFT code, r²SCAN+U single point with density of states (88 atoms, 3×3×3 k-mesh, 210-point k-mesh for the density of states, spin-polarised): 12 min on 16 vCPUs (AMD EPYC)."]}}